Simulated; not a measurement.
{"what": "Modifying a surface, as before an etch: O replaced by 2 Br, on bare anatase TiO₂(101)", "coverage": "4 exchanges in the cell, which is 3.4 per nm², or 2/3 for each (1×1) cell of the unreconstructed face", "series": "The coverage changes, through 1, 2, 3, 4 and 6 in the cell.", "method": "Plane-wave PAW DFT in our DFT code, with a smooth cutoff centred on 570 eV, a Γ-centred 2×2 mesh, a dipole correction, and Gaussian smearing of 0.02 eV, extrapolated to zero. Slabs and gases were relaxed in r²SCAN+rVV10. RPBE, rev-vdW-DF2 and HSE06 are single points on the r²SCAN+rVV10 structures and lattice, and of those only rev-vdW-DF2 has dispersion. The cell keeps the untreated lattice, so a modified layer can be strained. Energies have no zero-point, thermal or spin–orbit terms, and none is a barrier. Each slab's energy had a search for lower electronic states, spin-polarised ones included (a lighter one in HSE06). Each gas is the lowest of a few shapes, in each functional's own lowest spin, which needn't be the measured ground state.", "starting_surface": "Ti₄₈O₉₆, over 116.0 Å². The slab was cut from the bulk crystal, with 4 corrugated layers, of which the lowest is held. Its back is bare and relaxed.", "search": "Basin hopping with short anneals, on the learned potentials PET-MAD-XS and PET-MAD-S (1.6), which have no spin, tried 9,341 structures, with the added atoms on the surface, in its bonds and beneath it. The lowest structures at a lower coverage (repeated at other sites) and with other added elements were also tried here, first on a learned potential. The surface's own atoms could move, but none was added or lost beyond the exchange, which fixes only the net composition. A structure didn't count if a molecule had come off, if two like added atoms had bonded, if one lay among the held atoms, or if it stood over 6 Å above the starting top. DFT calculated 16 of them and relaxed 9, with PET-MAD-S choosing the optimiser's steps. The lowest in this cell needn't be the real surface's form, nor one that it can reach.", "known_errors": "This surface's values haven't been checked against measurements. On elemental metals, r²SCAN+rVV10 overbound 14 measured adatoms by a mean 12% of their bonds (0.41 eV), and RPBE erred by 5%. Against nine measured enthalpies of reactions among main-group gases, the bare electronic energies were off by a mean 2% (0.16 eV) in r²SCAN+rVV10, 8% in RPBE, 5% in rev-vdW-DF2 and 2% in HSE06. Against four of tungsten's fluorides, which also lack spin–orbit coupling, r²SCAN+rVV10 overbound by a mean 7% (0.9 eV). Removal energies haven't been checked against measurements, and aren't etch rates. They can jump by several eV between coverages, with how well the hole heals. Of about 1,600 whose remaining atoms another calculation also reached, a fifth were over 10% lower with the rest in its lowest known form. RPBE's removal energies can be far below the others'. In one test each on Si, TiN and HfO₂, relaxing the slabs in RPBE at its own volume raised them by 1, 5 and 19% (up to 0.65 eV), which closed under a fifth of that difference. A second search, twice as hard and from another seed, ended over 0.05 eV a cell above or below the first in 3 of 78 plain overlayers, and in 33 of 76 rebuilt layers. Those 33 differed by a median 3% of the mean reaction energy (0.04 eV), and four by over 10%. On the same structures and one k-point, VASP differed from our DFT code by a mean 0.7% in both 173 reaction energies (0.01 eV) and 100 removal energies (0.03 eV).", "lowest_structure_in_r²SCAN+rVV10": "The added atoms lie on the surface, and break none of its back bonds.", "reaction_energies_eV (negative is downhill)": [{"reaction": "O(surface) + 2 HBr(g) → 2 Br(surface) + H₂O(g)", "mean_from_the_starting_surface": {"r²SCAN+rVV10": -0.93, "RPBE": -0.06, "rev-vdW-DF2": -0.76, "HSE06": -0.5}, "methods_on_its_sign": "they agree", "mean_from_3_to_4_in_the_cell": {"r²SCAN+rVV10": -0.34, "RPBE": 0.66, "rev-vdW-DF2": -0.18, "HSE06": 0.1}}, {"reaction": "O(surface) + Br₂(g) → 2 Br(surface) + 1/2 O₂(g)", "mean_from_the_starting_surface": {"r²SCAN+rVV10": 0.51, "RPBE": 1.35, "rev-vdW-DF2": 0.78, "HSE06": 1.03}, "methods_on_its_sign": "they agree"}], "taking_off_an_atom": {"about": "The energy to take one atom of the surface into the gas, alone or with ligands from within 5 Å. PET-MAD-S ranked up to 12 unlike atoms that have enough within that reach, mostly with only their own and the nearest others, and DFT relaxed what the easiest of those left behind. That had no further search, so each value is an upper bound on its reaction's energy in this cell. A lone atom was taken from a modified site. Bonds and moves are net changes, since a like atom can drop into the hole. Only these products were tried.", "from_this_surface": [{"leaves_as": "TiBr₄(g)", "its_unpaired_electrons_in_r²SCAN+rVV10": 0, "energy_eV": {"r²SCAN+rVV10": 2.76, "RPBE": -0.51, "rev-vdW-DF2": 2.22, "HSE06": 1.18}, "methods_on_the_sign": "they disagree, though the two with dispersion agree", "bonds_cut": {"Ti–O": 4, "Ti–Br": 4}, "its_ligands": "It had 1 of its 4 ligands, and took 3 from other atoms.", "atoms_tried": 6, "largest_move_of_the_rest_Å": 0.49}]}, "the_modified_layer": {"about": "All in r²SCAN+rVV10, as means over each group. For the surface's own atoms, two numbers are the values before and after the modification. Bonds are judged by distance. A back bond joins two of the starting surface's atoms, other than H and terminal groups, and counts as broken once it's 25% longer or another atom has gone into it. ICOHP (more negative for a stronger covalent bond, and not a bond energy) and the bond order ICOBI come from our DFT code's own, still provisional projection, and compare only between bonds of the same elements. Bader's charges are left out where their basins are in doubt. Löwdin's depend on the projection, and show only trends.", "added_atoms": [{"atoms": "4 Br, bonded to 2 Ti", "height_over_those_Å": 1.96, "Bader_charge_e": -0.52, "Löwdin_charge_e": -0.2, "Br–Ti": {"length_Å": 2.594, "range_Å": [2.42, 2.84], "ICOHP_eV": -2.69, "ICOBI": 0.54}}, {"atoms": "4 Br, bonded to 1 Ti", "height_over_those_Å": 2.26, "Bader_charge_e": -0.46, "Löwdin_charge_e": -0.23, "Br–Ti": {"length_Å": 2.388, "ICOHP_eV": -4.23, "ICOBI": 1.05}}], "lowest_and_highest_added_atom_over_the_starting_top_Å": [0.78, 1.86], "mean_distance_to_the_nearest_like_added_atom_Å": {"Br": 3.36}, "the_surface's_atoms": [{"atoms": "8 Ti, bonded to 1 Br of the added atoms", "rise_Å": -0.01, "Bader_charge_e": [2.31, 2.27], "change_of_Löwdin_charge_e": -0.09, "back_bonds_an_atom": {"before": 5.5, "kept": 4.8, "lost_in_the_exchange": 0.8}, "kept_back_bonds": {"to": "O", "length_Å": [1.963, 1.936], "ICOHP_eV": [-4.18, -4.42], "ICOBI": [0.627, 0.659]}}, {"atoms": "2 Ti, bonded to 2 Br of the added atoms", "rise_Å": 0.38, "Bader_charge_e": [2.3, 2.21], "change_of_Löwdin_charge_e": -0.17, "back_bonds_an_atom": {"before": 5.0, "kept": 4.0, "lost_in_the_exchange": 1.0}, "kept_back_bonds": {"to": "O", "length_Å": [1.935, 1.974], "ICOHP_eV": [-4.47, -3.95], "ICOBI": [0.684, 0.591]}}], "broken_back_bonds_in_the_cell": 0}, "levels_eV": {"about": "The edges are the highest filled and lowest empty levels on the mesh, from the vacuum over the top face. The whole slab's are often states of its untreated back, so the upper half's take only levels with a third or more of their weight above about the starting slab's middle, and can jump by 1 eV or more as a level crosses that share. They are a thin slab's, which may be surface states, and aren't the bulk's ionisation energy or electron affinity.", "edges": {"r²SCAN+rVV10": {"before": {"whole_slab": [-7.74, -5.0], "upper_half": [-7.74, -5.0]}, "after": {"whole_slab": [-7.51, -6.04], "upper_half": [-7.51, -6.04]}}, "HSE06": {"before": {"whole_slab": [-8.47, -4.59], "upper_half": [-8.47, -4.59]}, "after": {"whole_slab": [-7.98, -5.71], "upper_half": [-7.98, -5.71]}}}, "rise_of_the_vacuum_level_over_the_held_atoms'_potential": {"r²SCAN+rVV10": 1.1, "RPBE": 1.04, "rev-vdW-DF2": 0.9, "HSE06": 1.19}}, "other_structures": {"others_that_r²SCAN+rVV10_relaxed_to_within_0.01_to_0.2_eV_a_cell": 4}, "structure": {"about": "Relaxed in r²SCAN+rVV10, in Cartesian Å, and without its 102 deepest atoms.", "cell": [[11.325, 0.0, 0.0], [0.0, 10.247, 0.0], [0.0, 0.0, 32.0]], "added": ["Br 1.87 0.47 16.66", "Br 7.53 5.59 16.66", "Br 3.54 5.12 16.53", "Br 9.20 0.00 16.53", "Br 0.07 7.79 15.61", "Br 5.73 2.67 15.61", "Br 9.71 3.08 15.58", "Br 4.05 8.21 15.58"], "others": ["O 1.81 2.88 14.80", "O 7.47 8.00 14.80", "Ti 1.89 1.12 14.37", "Ti 7.56 6.25 14.37", "Ti 3.72 6.00 14.30", "Ti 9.38 0.87 14.30", "O 11.33 0.67 14.03", "O 5.66 5.79 14.03", "O 3.77 0.70 14.00", "O 9.43 5.82 14.00", "O 7.53 0.64 13.97", "O 1.86 5.76 13.97", "Ti 5.64 1.02 13.84", "Ti 11.30 6.14 13.84", "O 1.88 9.40 13.46", "O 7.54 4.28 13.46", "O 3.80 4.29 13.41", "O 9.46 9.41 13.41", "Ti 1.87 3.86 13.30", "Ti 7.54 8.99 13.30", "O 11.31 4.34 13.24", "O 5.65 9.46 13.24", "Ti 3.71 9.08 13.23", "Ti 9.38 3.96 13.23", "Ti 5.71 4.10 13.16", "Ti 0.05 9.23 13.16", "O 3.74 7.28 12.64", "O 9.41 2.16 12.64", "O 5.65 2.20 12.50", "O 11.31 7.32 12.50", "O 1.90 2.07 12.48", "O 7.56 7.19 12.48", "O 3.72 9.44 11.35", "O 9.38 4.32 11.35", "O 1.93 4.29 11.33", "O 7.59 9.41 11.33", "O 5.69 4.35 11.33", "O 0.03 9.48 11.33"]}, "run_times": ["r²SCAN+rVV10 relaxation of the starting surface in our DFT code, with other functionals' single points (144 atoms): 764 s on 16 vCPUs (AMD EPYC).", "r²SCAN+rVV10 relaxations of a gas in our DFT code, with other functionals' single points, 5 runs (2 to 5 atoms): 143 to 800 s each on 8 vCPUs (AMD EPYC).", "relaxations with the treatment undone, on the learned potential PET-MAD-S (1.6): 169 s on 16 vCPUs (AMD EPYC).", "HSE06 single points in our DFT code, from r²SCAN+rVV10's states (144 atoms): 64 s on one H100.", "basin hopping on the learned potentials PET-MAD-XS and PET-MAD-S (1.6), 2 runs (148 atoms): 3,164 to 5,023 s each on 16 vCPUs (AMD EPYC).", "r²SCAN+rVV10 relaxations of a coverage's candidates in our DFT code, with other functionals' single points (148 atoms): 2,485 s on 16 vCPUs (AMD EPYC).", "relaxations with a learned potential, and not DFT, 3 runs (148 atoms): 1 to 4 s each on one shared H100.", "r²SCAN+rVV10 relaxations of the surfaces that products leave behind, in our DFT code, with other functionals' single points (143 atoms): 1,263 s on 16 vCPUs (AMD EPYC).", "HSE06 single points in our DFT code, from r²SCAN+rVV10's states (143 atoms): 6,495 s on 32 vCPUs (Intel Xeon)."]}